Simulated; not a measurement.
{"formula": "AlTeS3", "space_group": "P2_1/c", "property": "band gap under pressure", "method": {"name": "r²SCAN+rVV10, from cells of slightly less and more volume with the shape and atoms relaxed, at 0 K", "program": "dft", "known_error": "In our tests of r²SCAN on nine mostly stiff crystals without moments, the gap's dE/d ln V was on average 1.0 eV from the measured one and its dE/dP 7 meV per GPa, though a soft crystal's error per GPa can be many times that."}, "notes": ["Its molecules, chains or layers are only weakly bound to one another, so the modulus, and any slope per GPa, is rough.", "The slopes leave out spin–orbit coupling, which can change them."], "caution": "Some of these results are doubtful; see the notes after them.", "structure": {"cell": {"a": 6.879, "b": 11.787, "c": 6.838, "beta": 115.53}, "sites": [["Al", "4e", 0.0996, 0.2252, 0.4592], ["Te", "4e", 0.2455, 0.5145, 0.6794], ["S", "4e", 0.1209, 0.7399, 0.8814], ["S", "4e", 0.2486, 0.0487, 0.5126], ["S", "4e", 0.381, 0.1494, 0.0758]], "relaxed_in": "r²SCAN+rVV10", "starting_structure": "a calculated one from the Alexandria database"}, "values": {"gap_slope_with_pressure_meV_per_GPa": null, "gap_slope_with_log_volume_eV": null, "least_direct_gap_slope_with_log_volume_eV": null, "hydrostatic_bulk_modulus_GPa": 21.7}, "ground_state": {"method": "r²SCAN+rVV10", "program": "dft", "energy_above_hull_meV_per_atom": 67, "band_gap_eV": 0.46, "band_gap_with_spin_orbit_eV": 0.44, "magnetic_order": "none"}, "notes_on_the_results": {"notes": ["With 2% less and more volume (steps of 0.02 in ln V), and the shape and atoms relaxed, the pressure changes by +0.47 and −0.40 GPa, which is a bulk modulus of 21.7 GPa. Each 1% of volume changes a by 0.39%, b by 0.35% and c by 0.29%, and the angles too.", "The r²SCAN+rVV10 gap changes by −25 meV when squeezed and by +36 meV when stretched. Those make no single slope. The squeezed side alone gives a dE/d ln V of 1.26 eV and the stretched side 1.78, and neither counts as a result.", "The least direct gap changes by −26 meV when squeezed and by +35 meV when stretched. Those make no single slope. The squeezed side alone gives a dE/d ln V of 1.29 eV and the stretched side 1.76, and neither counts as a result.", "The remaining notes are on the crystal's structure and ground state.", "In r²SCAN+rVV10, a gap as narrow as this crystal's is often half the real one, or less."]}, "run_times": {"this_property": ["r²SCAN+rVV10 relaxation in a fixed cell, 7 runs (20 atoms, 90 k-points): from 19 s (3 steps) to 35 s (6 steps) on 16 vCPUs (AMD EPYC), summing to 3.4 min.", "r²SCAN+rVV10 single point with band energies, 3 runs (20 atoms, 48 k-points): from 11 s (bands at 40 k-points) to 13 s (bands at 41 k-points) on 16 vCPUs (AMD EPYC), summing to 36 s.", "Together these used 63 vCPU-minutes."]}}